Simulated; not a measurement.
{"series": "In on Cd's site in different crystals", "what_changes": "the host, in order of its band gap", "about": "These values are gathered from the members' own records, and the series may have further members that aren't given here. A pair of members is compared in the methods that have both. The methods disagree on it if two put it in opposite orders, each by more than any stated margin, and it's otherwise too close to tell if one is within that margin. Signs are counted likewise. A percentage is null where the mean size is within the margin. Agreement between methods doesn't show that they're right.", "quantities": [{"quantity": "the donor level, at which it stops being positive, in eV below the conduction-band bottom", "methods_and_checks": ["Each member is one guest atom in a supercell at one k-point, corrected for the cell's size, and usually by a larger cell in r²SCAN, which in narrow gaps has four. With VASP its structures were searched for in PBEsol and relaxed in r²SCAN, with rVV10 where that is named. The hybrids HSE06 and DD-RSH-CAM, in our DFT code, start mainly from those and from each other's, and r²SCAN's levels are set against HSE06's band edges, so the three aren't independent. Spin–orbit coupling is left out. Where an element has several sites, members may be on different ones. A value that isn't settled is left out, and the members' own records have further doubts. On 104 measured levels r²SCAN was 14% of the gap off on average, which passed our mark. It missed on 3d metals on a site and in Ge. On 105 measured levels HSE06 was 13% of the gap off on average, which passed our mark. It missed on 3d metals on a site, on interstitials and in Ge. On 98 measured levels DD-RSH-CAM was 16% of the gap off on average, which passed our mark. It missed on 3d metals on a site, on interstitials, in Ge, on single acceptors, on interstitial hydrogen and on 3d metals. The tests of the method as it's run here weren't blind: the calculation, and our rules for which values count, were refined after results on those cases had been seen, though nothing was fitted to them. In earlier blind tests against measurement, all three passed our mark on hydrogen and missed it on single donors, and r²SCAN passed it on 3d metals and missed it on single acceptors. A level in the gap is never negative, so the tally of signs says nothing here."], "members": [{"member": "CdSe (P6_3mc)", "note": "A hydrogen-like model gives it in each method.", "r²SCAN+rVV10": 0.02, "HSE06": 0.02, "DD-RSH-CAM": 0.02}, {"member": "CdTe (F-43m)", "note": "A hydrogen-like model gives it in each method.", "r²SCAN+rVV10": 0.01, "HSE06": 0.01, "DD-RSH-CAM": 0.01}, {"member": "CdS (F-43m)", "note": "A hydrogen-like model gives it in each method.", "r²SCAN": 0.03, "HSE06": 0.03, "DD-RSH-CAM": 0.03}, {"member": "CdS (P6_3mc)", "note": "A hydrogen-like model gives it in each method.", "r²SCAN+rVV10": 0.03, "HSE06": 0.03, "DD-RSH-CAM": 0.03}, {"member": "Mg3CdTe4 (P-43m)", "note": "It isn't settled in r²SCAN+rVV10.", "HSE06": 0.56, "DD-RSH-CAM": 0.77}], "agreement": {"margin": 0.05, "all methods": {"on_each_member's_sign": {"agree": 1, "disagree": 0, "too_close_to_tell": 4}, "on_each_pair's_order": {"agree": 4, "disagree": 0, "too_close_to_tell": 6}}, "DD-RSH-CAM against HSE06": {"on_each_member's_sign": {"agree": 1, "disagree": 0, "too_close_to_tell": 4}, "on_each_pair's_order": {"agree": 4, "disagree": 0, "too_close_to_tell": 6}, "mean_difference": 0.042, "mean_absolute_difference_as_percent_of_the_mean_size": 32.3, "mean_absolute_difference_in_changes_between_members_as_percent_of_their_mean_size": 37.8}, "r²SCAN+rVV10 against HSE06": {"on_each_member's_sign": {"agree": 0, "disagree": 0, "too_close_to_tell": 3}, "on_each_pair's_order": {"agree": 0, "disagree": 0, "too_close_to_tell": 3}, "mean_difference": 0.0, "mean_absolute_difference_as_percent_of_the_mean_size": null, "mean_absolute_difference_in_changes_between_members_as_percent_of_their_mean_size": null}}}, {"quantity": "formation energy from the elements at 0 K, with the Fermi level in mid-gap, in eV", "methods_and_checks": ["The guest comes from its element at 0 K, and any atom that it replaces returns to its own, so no compound limits their chemical potentials. The Fermi level is in the middle of HSE06's gap, and each method has its own lowest charge there. The elements have r²SCAN's structures and magnetic orders in each method, but for weak moments and moves worth under 0.05 eV, and any change that r²SCAN found in a larger supercell is added in each. Unless it's noted otherwise, the r²SCAN and rev-vdW-DF2 values are VASP's, shifted by our DFT code's difference from it on single points in r²SCAN. The HSE06 value comes from the same code and supercells as its levels, with no dispersion forces. The rev-vdW-DF2 value comes from single points in VASP on r²SCAN's structures and spins, at each charge within 0.5 eV of the lowest in r²SCAN. HSE06's and rev-vdW-DF2's formation energies haven't been checked against measurements."], "members": [{"member": "CdSe (P6_3mc)", "r²SCAN+rVV10": -0.31, "HSE06": -0.27, "rev-vdW-DF2": -0.23}, {"member": "CdTe (F-43m)", "r²SCAN+rVV10": 0.11, "HSE06": 0.19, "rev-vdW-DF2": 0.18}, {"member": "CdS (F-43m)", "r²SCAN": -0.44, "HSE06": -0.4, "rev-vdW-DF2": -0.31}, {"member": "CdS (P6_3mc)", "r²SCAN+rVV10": -0.38, "HSE06": -0.34, "rev-vdW-DF2": -0.25}, {"member": "Mg3CdTe4 (P-43m)", "HSE06": 0.42}], "agreement": {"margin": 0.1, "all methods": {"on_each_member's_sign": {"agree": 4, "disagree": 0}, "on_each_pair's_order": {"agree": 3, "disagree": 0, "too_close_to_tell": 3}}, "rev-vdW-DF2 against HSE06": {"on_each_member's_sign": {"agree": 4, "disagree": 0}, "on_each_pair's_order": {"agree": 3, "disagree": 0, "too_close_to_tell": 3}, "mean_difference": 0.0525, "mean_absolute_difference_as_percent_of_the_mean_size": 19.2, "mean_absolute_difference_in_changes_between_members_as_percent_of_their_mean_size": 19.0}, "r²SCAN+rVV10 against HSE06": {"on_each_member's_sign": {"agree": 3, "disagree": 0}, "on_each_pair's_order": {"agree": 2, "disagree": 0, "too_close_to_tell": 1}, "mean_difference": -0.0533, "mean_absolute_difference_as_percent_of_the_mean_size": 20.0, "mean_absolute_difference_in_changes_between_members_as_percent_of_their_mean_size": 7.5}}}]}